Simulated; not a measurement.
{"film": "amorphous In–Ga–Zn oxide (In:Ga:Zn = 2:3:1)", "defect": "an oxygen vacancy", "method": "Plane-wave PAW DFT in VASP 6.6.1, with the potentials In_d, Ga_d_GW, Zn, O and H, at 450 eV, in a periodic amorphous cell of about 72 metal atoms, made self-consistent at the one k-point (¼, ¼, ¼). Each run begins with a rough one in PBEsol, which in a charged cell gives a BRMIX warning, as it starts from neutral atoms. Every run is a single point at a structure that r²SCAN relaxed in our DFT code, in a cell that a learned potential had quenched. A defect's structure is a minimum from a search about one site. It needn't be the lowest there, nor its charge the stable one. The cell has one defect for about 100 O, and a uniform background cancels any charge. Its O are matched to the perfect film's by the least movement, which also names any vacant site, and a distance from the defect is from the nearest of that site and its H. r²SCAN and LAK are meta-GGAs, and HSE06 is a screened hybrid. A shift is a core electron's binding energy, as XPS sees it, less its element's mean in the perfect cell. An initial-state shift has no hole, and is that of the depth of r²SCAN's 1s level, for the metals too. A shift with the hole comes from the cost in total energy of taking an electron from one atom's O 1s, In 3d, Ga 2p or Zn 2p shell and out of the cell, while the valence electrons relax, without spin, and the atoms and the other core electrons are held. That cost less the 1s level's depth is set against its mean over eight O, or two atoms of that metal, drawn at random from the perfect cell, and the difference is added to the initial-state shift. A defect's cell is aligned with the perfect one on the levels of the half of the atoms that lie furthest from the defect. The atoms described are any hydroxyl's O, the nearest metal to any H on metal and, where electrons are trapped, the nearby metal or pair of metals whose spheres gain most s electrons in r²SCAN. Beside an H, those must also match the metals that hold the electrons in our DFT code. If that leaves no O or no metal, the most changed one is added, which is that within 4 Å whose 1s level the defect moves most, up or down. In, Ga and Zn count as bonded to O within 2.65, 2.35 and 2.5 Å, and to H within 2.45, 2.2 and 2.25, and H to O within 1.3.", "film's_making": "The film is modelled by 8 cubic, periodic and stoichiometric cells of 174 atoms, with no surface and no hydrogen of their own. A learned potential cooled each from a melt, at 10 K/ps from 1,900 to 700 K, at no pressure. r²SCAN relaxed the cells to zero pressure, though a cube keeps a shear stress of about 1 GPa, and aged them: it put a vacancy (neutral, and +2) or a proton at each O, or a hydride beside each metal atom, relaxed, undid that and relaxed again, and kept any form that was over 0.04 eV lower with no O–O or metal–metal bond. A wider search can still find lower ones. A sputtered or ALD film isn't made so, and its structure may differ.", "known_errors": "An initial-state shift can have the wrong sign beside a defect: in our first 450 or so defects, r²SCAN's hole added 0.4 to 1.0 eV at a hydroxyl, and took 0.3 to 1.0 eV from a metal with trapped electrons, 0.2 ± 0.1 from a hydride's metal and 0.1 ± 0.2 from an O beside a vacancy. Beside a charged defect that was alone, with no free carriers, the shifts would be roughly 0.2 eV higher for each positive charge and lower for each negative one, which can be 100% of them, and that isn't added. The few drawn atoms leave the zero of the shifts with a hole unsure by about 0.04 eV, or 8% of a shift of 0.5 eV. In five defects' cells, a cutoff of 600 eV or four k-points moved r²SCAN's shifts by at most 0.01 eV, or 2% of their mean size. Between gases, such shifts were within about 5% of those of PySCF with all electrons, though each metal had only two or three gases. No larger cell was tried, and no second code has repeated a film.", "lab_check": "Against hydroxyls' measured O 1s shifts in eight crystalline hydroxides and oxyhydroxides, r²SCAN's were 14% (0.16 eV) off on average, mostly too small, which passes our bar of 25%. LAK's and HSE06's were 12% off. In amorphous InGaZnO₄, ZnGa₂O₄ and ZnAl₂O₄, seven separations of O 1s from a metal's line, less the same in that metal's own oxide, were 92% (0.23 eV) off in r²SCAN, which misses that bar, though the sources themselves scatter by 0.1 to 0.3 eV. The shifts of metal–metal bonds in GaSe and InSe had the right sign and were 33% too small, but are too few for a test. No shift at a vacancy or a hydride was checked.", "series": "XPS shifts: oxygen vacancies in amorphous In–Ga–Zn oxide (In:Ga:Zn = 2:3:1)", "cell": {"name": "cell 7, site 93", "atoms_with_no_defect": "In24 Ga36 Zn12 O102", "side_Å": 12.98, "film's_density_g/cm³": 5.81}, "charge": "+2", "metals_about_the_vacant_site_in_the_perfect_film": "In3", "atoms_within_4_Å_of_the_defect_or_described_below,_by_their_numbers_in_this_cell,_xyz_in_Å": "the vacant site: 0.00 0.00 0.00; O 146: -1.66 -0.65 0.92; In 0: 0.75 -1.59 -1.32; In 3: -2.21 0.25 -0.79; O 142: 1.91 0.21 -1.47; O 128: -1.05 -0.92 -2.16; In 10: 2.22 1.61 0.01; Ga 58: -0.90 -2.22 1.40; O 118: -2.17 2.14 -0.01; O 150: -0.37 -3.05 -0.14; O 166: 0.58 -1.79 2.45; O 165: 1.89 1.51 2.00; O 141: 0.68 3.06 -0.60; Zn 69: 1.11 0.04 3.13; O 102: 2.46 -2.30 -0.26; O 81: 0.37 1.59 -3.18; Ga 56: -1.14 3.35 -0.84; O 169: -1.68 1.85 3.04", "about_this_form": ["A wider search in r²SCAN has since found a lower form at this site and charge."], "atoms": [{"line": "O 1s of atom 128", "is": "the most changed O within 4 Å", "neighbours_(and_how_many_O_each_metal_has)": "Ga at 1.85 Å (4 O), In at 2.09 Å (5 O), In at 2.14 Å (4 O)", "from_the_defect_Å": 2.57, "in_the_perfect_film": "Ga at 1.81 Å (4 O), In at 2.11 Å (5 O), In at 2.18 Å (5 O)", "moved_from_there_Å": 0.27, "initial-state_shift_in_r²SCAN_eV": 0.42, "of_which_the_change_from_the_perfect_film_eV": 0.77, "shift_with_the_hole_eV": {"r²SCAN": 0.38, "LAK": 0.38, "HSE06": 0.42}}, {"line": "In 3d of atom 3", "is": "the most changed metal within 4 Å", "neighbours": "O at 2.01, 2.05, 2.05 and 2.14 Å; nearest metal Ga at 3.25 Å", "from_the_defect_Å": 2.36, "in_the_perfect_film": "O at 2.06, 2.11, 2.11, 2.14 and 2.18 Å; nearest metal In at 3.18 Å", "moved_from_there_Å": 0.36, "initial-state_shift_in_r²SCAN_eV": 0.24, "of_which_the_change_from_the_perfect_film_eV": 0.6, "shift_with_the_hole_eV": {"r²SCAN": 0.29, "LAK": 0.23, "HSE06": 0.34}}], "other_atoms_within_4_Å": {"columns": "the atom (and its neighbours), its distance from the defect in Å, its initial-state shift in r²SCAN, and the change in that from the perfect film, in eV", "rows": ["O 146 (InGaZn) 2.01 -0.48 0.18", "In 0 (5 O) 2.20 0.29 0.57", "O 142 (In2Ga, was InGaZn) 2.42 -0.01 0.13", "In 10 (5 O, was 4 O) 2.74 0.04 0.31", "Ga 58 (4 O) 2.77 -0.38 0.29", "O 118 (In2Ga) 3.05 0.05 0.04", "O 150 (InGa2) 3.07 0.21 0.34", "O 166 (Ga2Zn) 3.09 0.09 0.61", "O 165 (In2GaZn, was In2Zn) 3.14 -0.57 -0.15", "O 141 (InGa2, was In2Ga2) 3.19 0.25 -0.34", "Zn 69 (4 O) 3.32 0.23 0.02", "O 102 (In3Zn) 3.38 0.32 0.26", "O 81 (InGa2) 3.58 -0.67 -0.23", "Ga 56 (4 O) 3.64 -0.25 -0.20", "O 169 (InGa2) 3.93 0.09 -0.17"]}, "initial-state_shifts_in_r²SCAN_of_the_cell's_101_O": {"mean_change_from_the_perfect_film_of_the_11_within_4_Å_eV": 0.13, "greatest_eV": {"here": 0.91, "at_the_same_sites_in_the_perfect_film": 0.7}, "number_over_+0.8_eV": {"here": 1, "at_the_same_sites_in_the_perfect_film": 0}}, "rough_addition_to_the_shifts_beside_the_defect_if_it_were_alone,_with_no_background_or_free_carriers,_as_a_point_charge_in_the_film's_calculated_static_permittivity_eV": 0.4, "mean_seconds_for_one_hole_on_16_vCPUs,_with_the_last_two_starting_from_r²SCAN's_orbitals": {"the start in PBEsol": 264, "r²SCAN": 456, "LAK": 546, "HSE06": 2974}, "run_times": ["r²SCAN ground state, with core levels and field gradients, in VASP, 2 runs (173 to 174 atoms): 608 to 748 s each on 16 vCPUs (AMD EPYC).", "single points with a core hole in r²SCAN, then LAK, then HSE06, in VASP, 2 runs (173 atoms): 3,760 to 4,721 s each on 16 vCPUs (AMD EPYC).", "LAK ground state, with core levels and field gradients, in VASP (173 atoms): 839 s on 16 vCPUs (AMD EPYC).", "HSE06 ground state, with core levels and field gradients, in VASP (173 atoms): 3,064 s on 16 vCPUs (Intel Xeon)."]}